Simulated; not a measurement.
{"series": "The ions of TiO(OH)ₙ, in the gas", "what_changes": "the number of OH ligands, n", "about": "These values are gathered from the members' own records, and the series may have further members that aren't given here. A pair of members is compared in the methods that have both. The methods disagree on it if two put it in opposite orders, each by more than any stated margin, and it's otherwise too close to tell if one is within that margin. Signs are counted likewise. A percentage is null where the mean size is within the margin. Agreement between methods doesn't show that they're right.", "quantities": [{"quantity": "the vertical ionisation energy, in eV", "methods_and_checks": ["Single points in PySCF, in a triple-zeta basis with diffuse functions (quadruple zeta for CCSD(T)), on ωB97X-D3(BJ) structures, with a shared spin–orbit shift and, unless the value is vertical, zero-point energy. A member may never have been made. The check that follows covers only the members that are marked as within it. On 24 measured vertical ionisation energies of transition metals' compounds (d⁰ and d¹⁰ halides and oxides, metallocenes and two carbonyls), ωB97M-V is off by a mean of 0.22 eV (2.3%), which passes the limit of 5% that was set beforehand, as do its trends."], "members": [{"member": "TiO", "ωB97M-V": 6.82, "PBE0-D3(BJ)": 7.01, "r²SCAN-D4": 7.03, "B2GP-PLYP-D3(BJ)": 6.79, "CCSD(T)": 6.83}, {"member": "TiO(OH)", "note": "ωB97M-V is 0.46 eV from CCSD(T) for this value, so the main value is unsure.", "ωB97M-V": 7.92, "PBE0-D3(BJ)": 7.86, "r²SCAN-D4": 7.63, "B2GP-PLYP-D3(BJ)": 7.38, "CCSD(T)": 7.46}, {"member": "TiO(OH)2", "note": "ωB97M-V is 0.35 eV from CCSD(T) for this value, so the main value is unsure.", "ωB97M-V": 11.49, "PBE0-D3(BJ)": 11.36, "r²SCAN-D4": 11.03, "B2GP-PLYP-D3(BJ)": 11.82, "CCSD(T)": 11.84}], "agreement": {"margin": 0.05, "all methods": {"on_each_member's_sign": {"agree": 3, "disagree": 0}, "on_each_pair's_order": {"agree": 3, "disagree": 0}}, "PBE0-D3(BJ) against ωB97M-V": {"on_each_member's_sign": {"agree": 3, "disagree": 0}, "on_each_pair's_order": {"agree": 3, "disagree": 0}, "mean_difference": 0.0, "mean_absolute_difference_as_percent_of_the_mean_size": 1.4, "mean_absolute_difference_in_changes_between_members_as_percent_of_their_mean_size": 6.9}, "r²SCAN-D4 against ωB97M-V": {"on_each_member's_sign": {"agree": 3, "disagree": 0}, "on_each_pair's_order": {"agree": 3, "disagree": 0}, "mean_difference": -0.18, "mean_absolute_difference_as_percent_of_the_mean_size": 3.7, "mean_absolute_difference_in_changes_between_members_as_percent_of_their_mean_size": 14.3}, "B2GP-PLYP-D3(BJ) against ωB97M-V": {"on_each_member's_sign": {"agree": 3, "disagree": 0}, "on_each_pair's_order": {"agree": 3, "disagree": 0}, "mean_difference": -0.08, "mean_absolute_difference_as_percent_of_the_mean_size": 3.4, "mean_absolute_difference_in_changes_between_members_as_percent_of_their_mean_size": 18.6}, "CCSD(T) against ωB97M-V": {"on_each_member's_sign": {"agree": 3, "disagree": 0}, "on_each_pair's_order": {"agree": 3, "disagree": 0}, "mean_difference": -0.0333, "mean_absolute_difference_as_percent_of_the_mean_size": 3.1, "mean_absolute_difference_in_changes_between_members_as_percent_of_their_mean_size": 17.3}}}, {"quantity": "the adiabatic ionisation energy, in eV", "methods_and_checks": ["Single points in PySCF, in a triple-zeta basis with diffuse functions (quadruple zeta for CCSD(T)), on ωB97X-D3(BJ) structures, with a shared spin–orbit shift and, unless the value is vertical, zero-point energy. A member may never have been made. Each ion has the lowest form that any start reached. Other isomers weren't searched for, and may lie lower. The check that follows covers only the members that are marked as within it. On 23 measured adiabatic ionisation energies of transition metals' compounds (small oxides, carbonyls, Cp compounds and three monofluorides), ωB97M-V is off by a mean of 0.22 eV (2.9%), which passes the limit of 5% that was set beforehand, as do its trends."], "members": [{"member": "TiO", "note": "It's within the check.", "ωB97M-V": 6.77, "PBE0-D3(BJ)": 6.96, "r²SCAN-D4": 7.02, "B2GP-PLYP-D3(BJ)": 6.81, "CCSD(T)": 6.85}, {"member": "TiO(OH)", "ωB97M-V": 7.23, "PBE0-D3(BJ)": 7.15, "r²SCAN-D4": 6.97, "B2GP-PLYP-D3(BJ)": 6.86, "CCSD(T)": 6.92}, {"member": "TiO(OH)2", "ωB97M-V": 10.16, "PBE0-D3(BJ)": 10.02, "r²SCAN-D4": 9.93, "B2GP-PLYP-D3(BJ)": 10.43, "CCSD(T)": 10.38}], "agreement": {"margin": 0.05, "all methods": {"on_each_member's_sign": {"agree": 3, "disagree": 0}, "on_each_pair's_order": {"agree": 2, "disagree": 0, "too_close_to_tell": 1}}, "PBE0-D3(BJ) against ωB97M-V": {"on_each_member's_sign": {"agree": 3, "disagree": 0}, "on_each_pair's_order": {"agree": 3, "disagree": 0}, "mean_difference": -0.01, "mean_absolute_difference_as_percent_of_the_mean_size": 1.7, "mean_absolute_difference_in_changes_between_members_as_percent_of_their_mean_size": 9.7}, "r²SCAN-D4 against ωB97M-V": {"on_each_member's_sign": {"agree": 3, "disagree": 0}, "on_each_pair's_order": {"agree": 2, "disagree": 0, "too_close_to_tell": 1}, "mean_difference": -0.08, "mean_absolute_difference_as_percent_of_the_mean_size": 3.1, "mean_absolute_difference_in_changes_between_members_as_percent_of_their_mean_size": 15.0}, "B2GP-PLYP-D3(BJ) against ωB97M-V": {"on_each_member's_sign": {"agree": 3, "disagree": 0}, "on_each_pair's_order": {"agree": 2, "disagree": 0, "too_close_to_tell": 1}, "mean_difference": -0.02, "mean_absolute_difference_as_percent_of_the_mean_size": 2.8, "mean_absolute_difference_in_changes_between_members_as_percent_of_their_mean_size": 18.9}, "CCSD(T) against ωB97M-V": {"on_each_member's_sign": {"agree": 3, "disagree": 0}, "on_each_pair's_order": {"agree": 3, "disagree": 0}, "mean_difference": -0.00333, "mean_absolute_difference_as_percent_of_the_mean_size": 2.5, "mean_absolute_difference_in_changes_between_members_as_percent_of_their_mean_size": 15.6}}}, {"quantity": "the adiabatic electron affinity, in eV", "methods_and_checks": ["Single points in PySCF, in a triple-zeta basis with diffuse functions (quadruple zeta for CCSD(T)), on ωB97X-D3(BJ) structures, with a shared spin–orbit shift and, unless the value is vertical, zero-point energy. A member may never have been made. Each ion has the lowest form that any start reached. Other isomers weren't searched for, and may lie lower. The check that follows covers only the members that are marked as within it. On 36 measured adiabatic electron affinities of transition metals' compounds (mostly oxides and carbonyls, with only two halides), ωB97M-V is off by a mean of 0.20 eV (9.8%), which passes the limit of 12% that was set beforehand, as do its trends."], "members": [{"member": "TiO", "note": "It's within the check.", "ωB97M-V": 1.22, "PBE0-D3(BJ)": 1.04, "r²SCAN-D4": 0.93, "B2GP-PLYP-D3(BJ)": 1.1, "CCSD(T)": 1.32}, {"member": "TiO(OH)", "note": "The singlet of TiO(OH)⁻ lies too close to its triplet to be sure of its spin.", "ωB97M-V": 1.04, "PBE0-D3(BJ)": 1.17, "r²SCAN-D4": 1.22, "B2GP-PLYP-D3(BJ)": 1.07, "CCSD(T)": 1.19}, {"member": "TiO(OH)2", "ωB97M-V": 1.23, "PBE0-D3(BJ)": 1.2, "r²SCAN-D4": 1.17, "B2GP-PLYP-D3(BJ)": 1.0, "CCSD(T)": 1.14}], "agreement": {"margin": 0.05, "all methods": {"on_each_member's_sign": {"agree": 3, "disagree": 0}, "on_each_pair's_order": {"agree": 0, "disagree": 3}}, "PBE0-D3(BJ) against ωB97M-V": {"on_each_member's_sign": {"agree": 3, "disagree": 0}, "on_each_pair's_order": {"agree": 0, "disagree": 1, "too_close_to_tell": 2}, "mean_difference": -0.0267, "mean_absolute_difference_as_percent_of_the_mean_size": 9.7, "mean_absolute_difference_in_changes_between_members_as_percent_of_their_mean_size": 163.2}, "r²SCAN-D4 against ωB97M-V": {"on_each_member's_sign": {"agree": 3, "disagree": 0}, "on_each_pair's_order": {"agree": 0, "disagree": 1, "too_close_to_tell": 2}, "mean_difference": -0.0567, "mean_absolute_difference_as_percent_of_the_mean_size": 15.2, "mean_absolute_difference_in_changes_between_members_as_percent_of_their_mean_size": 247.4}, "B2GP-PLYP-D3(BJ) against ωB97M-V": {"on_each_member's_sign": {"agree": 3, "disagree": 0}, "on_each_pair's_order": {"agree": 0, "disagree": 1, "too_close_to_tell": 2}, "mean_difference": -0.107, "mean_absolute_difference_as_percent_of_the_mean_size": 10.9, "mean_absolute_difference_in_changes_between_members_as_percent_of_their_mean_size": 136.8}, "CCSD(T) against ωB97M-V": {"on_each_member's_sign": {"agree": 3, "disagree": 0}, "on_each_pair's_order": {"agree": 1, "disagree": 0, "too_close_to_tell": 2}, "mean_difference": 0.0533, "mean_absolute_difference_as_percent_of_the_mean_size": 9.7, "mean_absolute_difference_in_changes_between_members_as_percent_of_their_mean_size": 126.3}}}, {"quantity": "the peak of the total cross section for ionisation by electrons, in Å²", "methods_and_checks": ["The binary-encounter-Bethe (BEB) model, on PySCF's Hartree–Fock orbitals with its threshold moved to DFT's ionisation energy, or on G₀W₀'s levels from ωB97X-D3(BJ). Both have core potentials beyond Ne. On 1 measured peak cross section of a transition metal's compound, BEB on Hartree–Fock's levels is off by 0.30 Å² (2.0%), but that is too few to judge."], "members": [{"member": "TiO", "BEB on Hartree–Fock's levels": 5.77, "BEB on G₀W₀'s levels": 6.36}, {"member": "TiO(OH)", "BEB on Hartree–Fock's levels": 7.25, "BEB on G₀W₀'s levels": 8.33}, {"member": "TiO(OH)2", "BEB on Hartree–Fock's levels": 8.21, "BEB on G₀W₀'s levels": 9.36}], "agreement": {"BEB on G₀W₀'s levels against BEB on Hartree–Fock's levels": {"on_each_member's_sign": {"agree": 3, "disagree": 0}, "on_each_pair's_order": {"agree": 3, "disagree": 0}, "mean_difference": 0.94, "mean_absolute_difference_as_percent_of_the_mean_size": 13.3, "mean_absolute_difference_in_changes_between_members_as_percent_of_their_mean_size": 23.0}}}, {"quantity": "the mean static electronic polarisability, in Å³", "methods_and_checks": ["ωB97M-V without its VV10 term, in PySCF, with all electrons in x2c-TZVPPall and diffuse functions. The polarisability is the electronic part alone, from the dipole in small static fields. The check that follows covers only the members that are marked as within it. On 16 measured polarisabilities (of hydrides, halides, three metallocenes and OsO4), ωB97M-V is off by a mean of 0.31 Å³ (3.6%), which passes the limit of 6% that was set beforehand, as do its trends."], "members": [{"member": "TiO", "ωB97M-V": 13.7}, {"member": "TiO(OH)", "note": "It has no value, since the dipole didn't change linearly with the field."}, {"member": "TiO(OH)2", "ωB97M-V": 6.48}]}]}